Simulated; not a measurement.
{"formula": "InGa3N4", "space_group": "Cm", "property": "barrier to an ion's migration", "of": {"ion": "In", "charge": 3, "mechanism": "vacancy", "path": "the easiest"}, "method": {"name": "HSE06 in a supercell, on paths from nudged elastic bands in the learned potential PET-MAD", "program": "The DFT code, with UPET 0.3.1 and ASE 3.30 for the paths", "known_error": "In our tests on 21 barriers of charged defects in insulators, nearly all of them vacancies, HSE06 missed the measured one by 0.16 eV on average and was too low in 17, where r²SCAN missed by 0.13 eV; none of those had a charge of over 2, for which supercells err more."}, "notes": ["The barrier is the least energy, above the lowest form of one isolated vacancy, at which the hops that were found join into an endless path. The energy to make the vacancy, its binding to other defects, and zero-point motion are left out.", "The potential's own values and the size corrections come from structures that the learned potential PET-MAD relaxed and DFT didn't. The potential was trained on r²SCAN, and has no notion of charge.", "Each energy has its own size correction, for the strain between the defect and its periodic copies, which the potential finds in a cell of 320 atoms. By a sum over point charges, the charge's interaction with its copies makes the barrier too high by about 2.1 eV divided by the static permittivity, which wasn't calculated.", "HSE06 samples the supercell's whole zone with one special k-point.", "Fixed settings of the search for hops, unless a run says otherwise: BFGS relaxes the defect's forms to 0.015 eV/Å or for 150 steps, whichever comes first. A band starts with 5 to 9 images between its ends, and has springs of 1 eV/Å² and the improved tangent. FIRE moves it to 0.3 eV/Å or for 25 steps, and then, with its top image climbing and looser limits for the others, to 0.04 eV/Å or for 80 steps. A band that passes a resting place is split there. A top image that hasn't settled is then moved on its own, by BFGS. A hop is given up if its ends relax to other places, if over 0.12 eV/Å is left on its top image, or if an atom jumps over 2.2 Å between images. In a larger cell BFGS relaxes each form and saddle to 0.01 eV/Å or for 110 steps, with a saddle kept from moving along its band. Any band still running 120 minutes into the search is stopped, and so is any relaxation at 180 minutes.", "Fixed settings of DFT's correction of a hop: it takes up to 10 quasi-Newton steps, which start from the potential's force constants and move no atom over 0.2 Å. They end once the next is predicted to change the energy by under 0.02 eV, or 0.06 after the last that is allowed, and that change is added. A saddle whose first forces reach 0.15 eV/Å (rms) is also tested by a step off it, if any step is left. HSE06 takes its own such steps after the semilocal functional's, from that one's geometry and force constants wherever it has settled the cell.", "The remaining notes are on the crystal's structure and ground state.", "The gap in r²SCAN is typically 20 to 30% too narrow, by our tests."], "caution": "Some of these results are doubtful; see the notes after them.", "structure": {"cell": {"a": 12.063, "b": 3.266, "c": 5.681, "beta": 117.8}, "sites": [["In", "2a", 0, 0, 0], ["Ga", "2a", 0.2459, 0, 0.5812], ["Ga", "2a", 0.4981, 0, 0.5038], ["Ga", "2a", 0.7542, 0, 0.0913], ["N", "2a", 0.1994, 0, 0.1997], ["N", "2a", 0.4265, 0, 0.7427], ["N", "2a", 0.6864, 0, 0.6925], ["N", "2a", 0.9374, 0, 0.2919]], "relaxed_in": "r²SCAN", "starting_structure": "an ordered model of a disordered alloy, made by putting other elements into a structure from the Materials Project or the Crystallography Open Database and relaxing it with the learned potential PET-OMat"}, "values": {"barrier_eV": 1.29, "path_crosses_the_crystal": "along b", "hops_calculated_in_DFT": [{"between": "two In sites", "length_Å": 3.27, "direction": "along b", "saddle_above_the_lowest_form_eV": 1.29}], "neighbours_of_the_moving_ion": {"at_the_limiting_saddle": "3 N at 1.99 to 2.30 Å, 2 more N at 2.49 to 2.54 Å and 3 Ga at 2.71 to 3.16 Å", "nearest_other_atom_there": "N at 3.09 Å", "nearest_N_there_had_they_not_moved": "1.79 to 2.39 Å", "nearest_N_when_it_is_on_its_lattice_site": "4 at 2.09 to 2.13 Å"}, "size_correction_in_the_barrier_eV": -0.2, "by_the_learned_potential_alone": {"barrier_eV": 1.27, "energies_along_the_limiting_hop_without_size_correction_eV": [0.0, 0.64, 1.39, 1.47, 1.39, 0.65, 0.0], "limiting_hop_bows_by_Å": 0.5}}, "ground_state": {"method": "r²SCAN", "program": "dft", "energy_above_hull_meV_per_atom": 55, "magnetic_order": "none"}, "notes_on_the_results": {"notes": ["The supercell has 64 atoms and repeats every 8.7 Å, with the crystal's lattice held. The vacancy is made by removing In³⁺, against a uniform background charge, so no polaron goes with it. A real vacancy may take a lower charge than that. The lattice is r²SCAN's, and HSE06's own could give another barrier. The potential has no notion of charge, so its own energies may be those of another charge.", "For comparison, r²SCAN by the DFT code puts the limiting saddle 1.19 eV above the same form of the vacancy, with the same correction for the cell's size, where HSE06 has 1.29.", "On the vacancy and the saddle as r²SCAN had relaxed them, HSE06 found forces of 0.10 and 0.11 eV/Å (rms), so small that the gain from relaxing was only estimated.", "In the supercell the potential has 1.47 eV for the saddle that limits its own easiest path, and on the same structures, with no atom moved, a second potential, PET-OMat, has 1.25 eV.", "The search follows a limited number of forms and hops, and can miss a lower path. Of 2 candidate hops, 1 was followed to a saddle."]}, "run_times": {"this_property": ["HSE06 single point, 3 runs: from 9 s (8 atoms, 48 k-points) to 41 s (63 atoms, 1 k-point, charged cell) on 16 vCPUs (AMD EPYC), summing to 82 s.", "r²SCAN single point, 11 runs: from 4 s (8 atoms, 48 k-points) to 17 s (63 atoms, 1 k-point, charged cell) on 4 vCPUs (AMD EPYC), summing to 2.4 min.", "The learned potential PET-MAD, relaxations and nudged elastic bands for a vacancy's hops (63 atoms, at least 1 path, minima and saddles relaxed again with 319 atoms): 85 s on 16 vCPUs (AMD EPYC).", "The learned potential PET-MAD, finite-difference Hessian to precondition DFT's steps, 2 runs (63 atoms): 36 to 40 s each on 4 vCPUs (Intel Xeon).", "Together these used 59 vCPU-minutes."]}}